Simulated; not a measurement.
{"formula": "Ag3HgF7", "space_group": "Cm", "property": "band gap", "method": {"name": "HSE06, without phonons or spin–orbit coupling", "program": "dft", "known_error": "We have no test on such magnets, and in our tests on 44 magnetic insulators of 3d metals HSE06 missed the measured gap by 0.7 eV on average."}, "notes": ["The least direct gap is taken within one spin.", "HSE06's band edges were sought on its k-mesh, at points where the ground state's bands lie at or near their edges, and where its own levels pointed to a narrower gap. So a place that symmetry doesn't fix is usually taken from those bands, and is only rough.", "HSE06 with spin–orbit coupling isn't set up here for magnets.", "Spin–orbit coupling, which is left out, may change this gap.", "Coordinates of k are in the reciprocal axes of the conventional cell.", "The remaining notes are on the crystal's structure and ground state.", "r²SCAN can choose the wrong magnetic order, or give one to a crystal that really has none."], "caution": "The crystal's structure or ground state is in some doubt; see the notes after the results.", "values": {"band_gap_eV": 0.48, "gap_type": "indirect, but nearly direct", "valence_top_at": "near k = (0.01, 0.4, 0.49)", "conduction_bottom_at": "near k = (0, 0.67, 0)", "least_direct_gap_eV": 0.51, "least_direct_gap_at": "near k = (0, 0.43, 0.5)", "band_gap_with_spin_orbit_eV": null, "sizes_of_the_largest_moments_within_atomic_spheres_μB": {"Ag": 0.6, "F": 0.14}}, "structure": {"cell": {"a": 8.324, "b": 7.543, "c": 6.554, "beta": 125.65}, "sites": [["Ag", "2a", 0, 0, 0], ["Ag", "4b", 0.013, 0.234, 0.51], ["Hg", "2a", 0.523, 0, -0.0046], ["F", "2a", 0.2227, 0, 0.8451], ["F", "2a", 0.5911, 0, 0.6684], ["F", "2a", 0.837, 0, 0.249], ["F", "4b", 0.1082, 0.214, 0.2563], ["F", "4b", 0.4056, 0.2884, 0.7454]], "relaxed_in": "r²SCAN", "starting_structure": "a calculated one from the Alexandria database"}, "ground_state": {"method": "r²SCAN", "program": "dft", "energy_above_hull_meV_per_atom": 45, "band_gap_eV": 0.05, "band_gap_with_spin_orbit_eV": 0.0, "magnetic_order": "ferrimagnetic"}, "notes_on_the_results": {"notes": ["Both edges belong to the spin of the positive moments.", "The remaining notes are on the crystal's structure and ground state.", "The crystal's relaxation moved far from the starting structure.", "Against the structure on which the magnetic orders were first compared, the lowest one's relaxation shifts atoms by up to 0.07 Å."]}, "run_times": {"this_property": ["HSE06 single point with band energies, 4 runs (11 atoms, 45 k-points, spin-polarised): from 65 s (bands at 14 k-points) to 88 s (bands at 10 k-points) on 16 vCPUs (Intel Xeon), summing to 5.1 min.", "PBEsol+U single point, 2 runs (11 atoms, 16 k-points, spin-polarised): 9 to 11 s each on 4 vCPUs (Intel Xeon).", "PBEsol+U search for the lowest filling of the orbitals (11 atoms, 16 k-points, spin-polarised, light settings): 12 s on 4 vCPUs (Intel Xeon).", "Together these used 84 vCPU-minutes."]}}